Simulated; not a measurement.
{"formula": "Fr2NaYbI6", "space_group": "Fm-3m", "property": "relaxed structure and formation energy", "method": {"name": "r²SCAN+rVV10", "program": "dft", "known_error": "On compounds with a large volume per atom in our tests, it missed measured formation enthalpies by 0.06 eV per atom and volumes by 1.7% on average."}, "notes": ["A learned potential took the relaxation's first steps, and DFT finished it. No distortion of lower symmetry was looked for, except any that an order of spins or orbitals brings, so the crystal may be unstable against one.", "The values with spin–orbit coupling rest on a further run, with no atom moved and the spins started along c. All the others leave it out.", "The hull is built from a list of measured and predicted phases of these elements, in the same method. Most of those were relaxed by a learned potential and then loosely by DFT, which in a few left the potential's cell as it was.", "Our list of phases has no other structure of this formula, so none was compared.", "Nearly all the compounds of Fr from which the hull is built are copies of like elements' compounds, so a missing competing phase is likelier than usual.", "r²SCAN binds trivalent Yb too weakly, by about 0.6 eV for each Yb atom beyond its usual error, and divalent YbCl₂ by 0.4, in our tests against measurement. It also puts Yb's filled 4f levels too high, which narrows the gap of a compound of divalent Yb or closes it.", "Francium has no stable isotope, so this crystal is radioactive.", "r²SCAN+rVV10 can give a metal moments that are too large, or that the real one lacks, and can choose the wrong order."], "caution": "Some of these results are doubtful; see the notes after them.", "structure": {"cell": {"a": 12.088}, "sites": [["Fr", "8c", 0.25, 0.25, 0.25], ["Na", "4a", 0, 0, 0], ["Yb", "4b", 0.5, 0.5, 0.5], ["I", "24e", 0.2535, 0, 0]], "relaxed_in": "r²SCAN+rVV10", "before_relaxation": {"source": "a guess, made by putting other elements into another crystal's structure, with its cell estimated from like compounds, by learned potentials and a fit to DFT's volumes", "space_group": "Fm-3m", "cell": {"a": 12.495}, "sites": [["Fr", "8c", 0.25, 0.25, 0.25], ["Na", "4a", 0, 0, 0], ["Yb", "4b", 0.5, 0.5, 0.5], ["I", "24e", 0.2555, 0, 0]]}}, "values": {"formation_energy_eV_per_atom": -1.578, "energy_above_hull_meV_per_atom": 5, "band_gap_eV": 0.0, "states_at_fermi_level_per_eV_per_atom": 0.69, "unenhanced_sommerfeld_coefficient_mJ_per_K2_per_mol_of_atoms": 1.63, "density_g_per_cm3": 5.28, "volume_Å3_per_atom": 44.16, "magnetic_order": "antiferromagnetic", "kind_of_order_is_decided_in_this_method": false, "net_moment_μB_per_formula_unit": 0.0, "formation_energy_with_spin_orbit_eV_per_atom": -1.575, "band_gap_with_spin_orbit_eV": 0.0, "states_at_fermi_level_with_spin_orbit_per_eV_per_atom": 0.61, "dimensions_of_bonding": 3, "is_polar": false, "nearest_neighbours_Å": {"Yb–I": 2.98, "Na–I": 3.06, "Fr–I": 4.27}, "neighbours": {"Fr": "12 I at 4.27 Å [FrI₁₂ cuboctahedron]", "Na": "6 I at 3.06 Å [NaI₆ octahedron]", "Yb": "6 I at 2.98 Å [YbI₆ octahedron]", "I": "1 Yb at 2.98 Å, 1 Na at 3.06 Å and 4 Fr at 4.27 Å"}, "lowest_mixture_of_other_formulas": [{"formula": "Fr3Yb2I9", "space_group": "P6_3/mmc", "share_of_atoms": 0.467, "formation_energy_eV_per_atom": -1.587, "structure_is_by_analogy": true}, {"formula": "Fr3YbI6", "space_group": "P4_2/m", "share_of_atoms": 0.333, "formation_energy_eV_per_atom": -1.644, "structure_is_by_analogy": true}, {"formula": "NaI", "space_group": "Fm-3m", "share_of_atoms": 0.2, "formation_energy_eV_per_atom": -1.472, "structure_is_from": "the Materials Project"}], "energy_above_that_mixture_meV_per_atom": 5}, "notes_on_the_results": {"notes": ["The states at the Fermi level are averaged over about 0.1 eV. Its bands overlap so little that this average may be what gives it most of them, so they and the Sommerfeld coefficient are only rough.", "Through its 6 I, Na shares corners with 6 Yb. Through its 6 I, Yb shares corners with 6 Na. That count leaves out Fr.", "The formation energy is relative to bcc Fr (a calculated form, as the solid has never been made), bcc Na, fcc Yb and solid I₂.", "The relaxed crystal is itself among the listed phases, one built by analogy with a form of Cs₂NaYI₆.", "The magnetic order is undecided, since the lowest states are too close to rank with confidence. The spins lie 8.5 Å or more apart and hardly couple, so they would be paramagnetic at all but the lowest temperatures.", "The starting structure's symmetry leaves electrons in a partly filled degenerate level, so strains that split it were tried too, and led to this state.", "Spin–orbit coupling, which the search of orders leaves out, splits an f shell's levels by itself, so the real crystal may gain nothing by distorting.", "A distortion to a lower symmetry strains the crystal by up to 1.2%, which is averaged out in the structure that is given.", "Any gap is under 0.05 eV, as the valence and conduction bands touch or nearly do.", "With an open 4f shell on Yb, the crystal may really have a gap: in our tests r²SCAN left none in NaYbS₂, to which HSE06 gave 2.2 eV."]}, "run_times": {"relaxation_and_ground_state": ["The learned potential PET-MAD, first guess at the structure, which DFT may not use (10 atoms): 11 s on 4 vCPUs (Intel Xeon).", "r²SCAN+rVV10 single point, 10 runs (10 atoms): from 24 s (4×4×4 k-mesh, light settings) to 1.7 min (3×3×3 k-mesh, spin-polarised) on 4 vCPUs (Intel Xeon), summing to 8.9 min.", "r²SCAN+rVV10 single point, 6 runs (20 atoms, spin-polarised): from 25 s (32 k-points, light settings) to 18 min (108 k-points) on 16 vCPUs, summing to 30 min.", "r²SCAN+rVV10 relaxation, 8 runs (spin-polarised): from 94 s (10 atoms, 6×6×6 k-mesh, 2 steps) to 44 min (20 atoms, 49 k-points, 6 steps) on 16 vCPUs, summing to 1.9 h.", "r²SCAN+rVV10 relaxation (20 atoms, 108 k-points, spin-polarised, 5 steps): 24 min on 32 vCPUs (Intel Xeon).", "r²SCAN+rVV10 single point with band energies (20 atoms, 108 k-points, bands at 36 k-points, spin-polarised): 4.0 min on 16 vCPUs (Intel Xeon).", "r²SCAN+rVV10 single point with density of states (20 atoms, 25 k-points, 200-point k-mesh for the density of states, spin-polarised): 4.5 min on 16 vCPUs (Intel Xeon).", "r²SCAN+rVV10+SOC single point with density of states (20 atoms, 25 k-points, 200-point k-mesh for the density of states): 62 min on 16 vCPUs (Intel Xeon).", "Together these used 70 vCPU-hours."]}}